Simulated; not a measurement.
{"formula": "Na3LiTl4Br8", "space_group": "R-3m", "property": "refractive index and optical absorption", "method": {"name": "r²SCAN+rVV10 by independent particles, moved to HSE06's gap, without excitons, local fields, phonons or spin–orbit coupling", "program": "dft", "known_error": "In our tests on 54 crystals with direct gaps over 1.2 eV, it missed the refractive index measured below the gap by 3% on average, while Abbe numbers were about a quarter too high, and absorption near the edge was often only half the measured."}, "notes": ["If p, d or f levels of Tl form a band edge, spin–orbit coupling mixes them, which can shrink the spread between polarisations.", "The onsets share the error of HSE06's gap. In our tests on ten halides of Tl or Pb, HSE06 without spin–orbit coupling missed the measured gap by 0.3 eV on average, either way.", "In our tests on five halides of Tl or Pb, HSE06's gap with the coupling was 0.4 to 1.0 eV narrower than the measured one.", "Coordinates of k are in the reciprocal axes of the conventional cell.", "The remaining notes are on the crystal's structure and ground state.", "Without spin–orbit coupling, the gap in r²SCAN+rVV10 of a halide of Tl or Pb is typically about 10% too narrow.", "With spin–orbit coupling a gap in r²SCAN+rVV10 is usually too narrow, so it needn't be nearer the real one than the gap without."], "caution": "Some of these results are doubtful; see the notes after them.", "values": {"refractive_index_at_long_wavelengths": 2.01, "electronic_permittivity": 4.04, "refractive_index_at_589_nm": 2.09, "refractive_index_at_589_nm_by_polarisation": {"across c": 2.05, "along c": 2.15}, "birefringence_at_long_wavelengths": 0.087, "birefringence_at_589_nm": 0.104, "abbe_number": 18, "onset_of_direct_absorption_at_1_per_μm_eV": 3.95, "onset_above_band_gap_eV": 0.72, "onset_of_direct_absorption_at_10_per_μm_eV": 4.43, "direct_absorption_at_589_nm_per_μm": 0, "efficiency_of_an_ideal_solar_cell_0.5_μm_thick_by_direct_absorption_percent": 0.1}, "structure": {"cell": {"a": 8.536, "c": 22.587}, "sites": [["Na", "9d", 0.5, 0, 0.5], ["Li", "3b", 0, 0, 0.5], ["Tl", "3a", 0, 0, 0], ["Tl", "9e", 0.5, 0, 0], ["Br", "6c", 0, 0, 0.2381], ["Br", "18h", 0.1622, 0.8378, 0.5699]], "relaxed_in": "r²SCAN+rVV10", "starting_structure": "a calculated one from the Alexandria database"}, "ground_state": {"method": "r²SCAN+rVV10", "program": "dft", "energy_above_hull_meV_per_atom": 37, "magnetic_order": "none"}, "notes_on_the_results": {"notes": ["Every transition is moved up by 0.40 eV, which makes the least direct gap 3.83 eV, as in HSE06. The band gap in HSE06 is 3.23 eV, and without phonons nothing is absorbed between the two. The calculated cell is nearly 4 copies of a smaller one, whose bands it folds together, so the least direct gap here may be an indirect gap of that smaller cell.", "The transition across r²SCAN+rVV10's least direct gap, at the zone-boundary point k = (0, 0, 1.5) in this cell's folded zone, is allowed: its Kane energy 2|p|²/m is 2.56 eV, as a mean over polarisations (0.00 across c and 7.7 along c).", "Some polarisation reaches 1 per μm at 3.85 eV, and at 4.25 eV all of them do, a spread of 0.41 eV. By axis, it is first reached at 4.25 eV across c and 3.85 eV along c.", "Up to 11 eV, the mean ε₂, smoothed by 0.1 eV, has peaks of 6.3 at 6.1 eV, 7.0 at 6.9 eV, 4.4 at 8.9 eV and 3.6 at 10.5 eV.", "Spin–orbit coupling, which is left out, narrows the band gap by 0.23 eV, and may move the onsets by as much."]}, "run_times": {"this_property": ["HSE06 single point with band energies (16 atoms, 25 k-points, bands at 2 k-points): 29 s on 16 vCPUs (Intel Xeon).", "r²SCAN+rVV10 single point with independent-particle optics (16 atoms, 50 k-points, 153 bands, k·p interpolation between the k-points): 1.8 min on 4 vCPUs (Intel Xeon).", "r²SCAN+rVV10 single point with independent-particle optics (16 atoms, 50 k-points, 1 k-point for the optics, 36 empty bands): 46 s on 4 vCPUs (Intel Xeon).", "Together these used 18 vCPU-minutes."]}}